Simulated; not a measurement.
{"property": "XPS core-level shifts at a defect", "host": "β-Si₃N₄", "formula": "Si3N4", "space_group": "P6_3/m", "defect": "an interstitial N", "symbol": "N_i(-1)", "charge": -1, "series": ["Core-level shifts of the host's atoms around native defects in β-Si₃N₄"], "method": "Every value is calculated by DFT, and not measured, in the plane-wave PAW program VASP 6.6.1. The cell has 168 sites, on a lattice from r²SCAN in our DFT code, with one mean-value k-point, a cutoff of 410 eV and the PAW files N and Si_GW. The start is the lowest state of this charge in an earlier search of many sites, shapes and spins, in r²SCAN and HSE06. Its relaxation is in the meta-GGA r²SCAN, as a closed shell. That state's bonds, charges and core levels are used to choose at most three atoms, within 5.5 Å of the defect. On that structure, r²SCAN, the screened hybrid HSE06 and the GGA PBEsol give each one's binding energy as the difference of two total energies (ΔSCF), without and with a whole core hole. Its electron leaves the cell, the valence electrons relax, and the atoms and the other core electrons are held. The hole has no spin, and there is no spin–orbit coupling. Such an energy holds a constant of the PAW file, so only its shift is given, from a reference in the same supercell. Our own code aligns each cell with the perfect one by its far atoms' core levels, and takes out the potential of a charged defect's images, as Kumagai and Oba's point charges (Phys. Rev. B 89, 195205) in the crystal's calculated static permittivity. Bader charges are from critic2, with the smooth valence density summed in the whole density's basins, so they can differ from all-electron ones. The warm-ups start from neutral atoms' density, which in a charged cell draws a harmless warning from VASP's mixer (BRMIX).", "definitions": "A positive shift is to a higher binding energy. It's that between two peaks of one sample, with one Fermi level, in the limit of few defects. A defect that moves the Fermi level also moves all the peaks together, which isn't counted. A charged defect's own potential is counted, with no screening by free carriers or by a nearby defect of the other sign. The initial-state part is from the Kohn–Sham core level in the ground state, and the screening part is the rest, which is negative where the electrons screen the hole better than at the reference. The final state is the one that an SCF with a closed shell reached, and there are no satellites, widths or intensities. Few atoms lie beside a dilute defect, so a shift doesn't show that its peak could be seen. A small v is a vacancy.", "lab_check": "This method missed its lab check, whose mark was a mean miss of 25%. On 36 shifts of a host's atom with one or two known bonds changed, r²SCAN's mean miss was 0.63 eV, or 56% of the measured shifts' mean size (59% in HSE06 and 52% in PBEsol). Of the 34 that were measured at 0.3 eV or more, it gave 33 the right sign and 1 almost no shift, but it gave the smaller shift of Si–H in silicon the wrong sign. All are lines of O, C, Si, Ge or As, so no metal's line was checked, and none was measured at a lone defect in a bulk crystal. They are of the same bond at a surface, at an interface or in a film, where its strain, screening and charge differ. Our shift was too large in 13 of the 14 where our defect was charged (mostly O–H), and too small in 15 of the 22 where it was neutral. On 6 shifts between two forms of a guest, mostly in heavily doped or implanted samples, r²SCAN's mean miss was 2.55 eV (89%), with every sign right. Most of that miss is from two shifts in SiO₂ between forms of opposite charge, which it made about 2.5 times too large.", "known_error": "In our tests in r²SCAN, a cell about twice as large moved 35 shifts at 16 charged defects by a mean 0.02 eV (1.5% of their mean size) and at most 0.08, and 12 shifts at 6 neutral ones by a mean 0.04 eV (6%) and at most 0.15, at a deep defect in silicon. A cutoff of 600 eV with harder PAW files for the light elements moved 20 shifts by a mean 0.01 eV (0.7%). Like atoms' core levels in the perfect cells differ by up to 0.04 eV, and mostly by under 0.01, so a shift of under 0.1 eV means little. Searching 47 defects again, with three times the random moves, found a state that was over 0.1 eV lower at 5 of their 154 stable charges (3%), all in oxides.", "notes": ["In our tests on a few gas molecules, the frozen core of this PAW file for Si made Si 2p shifts about 10% larger than all-electron ΔSCF's in PySCF with bonds to F or Cl, and about 20% with bonds to O."], "lines": [{"line": "N 1s", "atom": "N1", "which": "part of the defect itself, on no site of N's own or sharing one", "neighbours_in_r²SCAN": "1 N at 1.54 Å and 3 Si at 1.70 to 2.15 Å", "Bader_charge_in_r²SCAN_e": -1.57, "against": "the mean line of N's sites in the perfect crystal", "shift_eV": {"r²SCAN": -0.82, "HSE06": -0.78, "PBEsol": -0.71}, "agreement_between_methods": "The three methods agree on the sign. They span 0.11 eV, or 14% of their mean size.", "parts_in_r²SCAN_eV": {"initial_state": -0.63, "screening": -0.19}, "alignment_and_images_included_in_r²SCAN_eV": -0.37, "reference_sites_in_r²SCAN": [{"share": 0.75, "neighbours": "3 Si at 1.73 to 1.74 Å", "Bader_charge_e": -2.31, "shift_from_the_mean_eV": 0.1}, {"share": 0.25, "neighbours": "3 Si at 1.73 Å", "Bader_charge_e": -2.31, "shift_from_the_mean_eV": -0.3}]}, {"line": "Si 2p", "atom": "Si4", "which": "the Si whose bonds the defect changes most, or one of several such, which is on or near a site of its own, 1.8 Å from the nearest part of the defect", "neighbours_in_r²SCAN": "5 N at 1.74 to 1.84 Å", "Bader_charge_in_r²SCAN_e": 3.12, "against": "the line of Si in the perfect crystal", "shift_eV": {"r²SCAN": -0.83, "HSE06": -0.84, "PBEsol": -0.83}, "agreement_between_methods": "The three methods agree on the sign. They span 0.01 eV, or 1% of their mean size.", "parts_in_r²SCAN_eV": {"initial_state": -0.75, "screening": -0.08}, "alignment_and_images_included_in_r²SCAN_eV": -0.36, "reference_sites_in_r²SCAN": [{"neighbours": "4 N at 1.73 to 1.74 Å", "Bader_charge_e": 3.08}]}, {"line": "N 1s", "atom": "N6", "which": "of the N at and around the defect, the one with the largest initial-state shift, which is on or near a site of its own, 2.3 Å from the nearest part of the defect", "neighbours_in_r²SCAN": "3 Si at 1.67 to 1.74 Å", "Bader_charge_in_r²SCAN_e": -2.3, "against": "the line of N on the same kind of site in the perfect crystal", "shift_eV": {"r²SCAN": -1.05, "HSE06": -1.05, "PBEsol": -1.0}, "shift_from_the_mean_line_of_all_its_sites_eV": {"r²SCAN": -1.35, "HSE06": -1.36, "PBEsol": -1.29}, "agreement_between_methods": "The three methods agree on the sign. They span 0.05 eV, or 5% of their mean size.", "parts_in_r²SCAN_eV": {"initial_state": -1.06, "screening": 0.01}, "alignment_and_images_included_in_r²SCAN_eV": -0.36, "reference_sites_in_r²SCAN": [{"share": 0.75, "neighbours": "3 Si at 1.73 to 1.74 Å", "Bader_charge_e": -2.31, "shift_from_the_mean_eV": 0.1}, {"is_this_atom's": true, "share": 0.25, "neighbours": "3 Si at 1.73 Å", "Bader_charge_e": -2.31, "shift_from_the_mean_eV": -0.3}]}], "structure_in_r²SCAN": {"shape": "One N lies 0.96 Å from a 3-fold site of N, with 1 N at 1.54 Å and 3 Si at 1.70 to 2.15 Å. Of the host's other atoms, these have drawn apart: N–Si from 1.73 to 2.30 Å. The site of N that holds N and N is of kind 1 of 2, which has 3 Si at 1.73 to 1.74 Å in the perfect crystal.", "largest_force_eV_per_Å": 0.02, "triplet_above_the_closed_shell_at_this_structure_and_k_point_eV": 4.93, "nearest_and_most_shifted_atoms": {"columns": "atom, x, y and z (Å from the defect's middle), Bader charge (e), and initial-state shift (eV; N 1s and Si 2p) from its own site in the perfect crystal, or for one of the defect's own atoms from its reference", "rows": ["N1 0.000 0.000 0.000 -1.57 -0.63", "N2 1.210 0.770 0.563 -1.57 -0.48", "Si3 0.784 -1.478 0.325 +3.08 -0.90", "Si4 0.720 1.372 -0.993 +3.12 -0.75", "Si5 -1.932 -0.867 0.390 +3.08 -0.38", "N6 -0.776 -2.167 0.430 -2.30 -1.06", "N7 -2.266 0.035 -1.093 -2.29 -0.83", "Si8 0.777 1.557 1.972 +3.08 -0.96", "N9 0.820 0.481 -2.524 -2.31 -0.76", "N10 -0.678 2.429 -1.030 -2.30 -0.54", "N11 1.741 -1.805 -1.077 -2.32 -0.55", "N12 -2.120 0.052 1.881 -2.31 -0.63", "Si13 0.903 -1.243 -2.492 +3.08 -0.45", "N14 1.688 -1.734 1.814 -2.30 -0.35", "Si15 -2.273 1.758 -1.048 +3.08 -0.52", "N16 -0.680 2.481 1.902 -2.31 -0.37", "N17 2.085 2.529 -1.086 -2.30 -0.92", "N18 -3.437 -1.905 0.408 -2.30 -0.76", "Si19 -0.943 -3.829 0.410 +3.09 -0.76"]}, "primitive_cell_Å": ["0.0000 0.0000 -2.9061", "3.8027 -6.5865 0.0000", "-7.6055 0.0000 0.0000"], "supercell_matrix": [[0, 2, 1], [0, 1, -1], [-4, -1, 0]], "nearest_image_Å": 13.2}, "run_times": ["r²SCAN relaxation in VASP, with core levels and a triplet's single point (169 atoms): 698 s on 16 vCPUs (Intel Xeon).", "r²SCAN relaxation of the perfect cell in VASP, with core levels and Bader charges (168 atoms): 447 s on 16 vCPUs (AMD EPYC).", "r²SCAN single point in VASP, and its Bader charges in critic2, 2 runs (168 to 169 atoms): 265 to 283 s each on 16 vCPUs (AMD EPYC).", "r²SCAN single points without a core hole and with each, in VASP, from a semilocal warm-up, 3 runs (168 to 169 atoms): 382 to 1,178 s each on 16 vCPUs (AMD EPYC).", "HSE06 single point without a core hole, in VASP, from a semilocal warm-up, 2 runs (168 to 169 atoms): 684 to 730 s each on 16 vCPUs (AMD EPYC, Intel Xeon).", "HSE06 single point with a core hole, in VASP, from a semilocal warm-up, 6 runs (168 to 169 atoms): 758 to 1,041 s each on 16 vCPUs (AMD EPYC, Intel Xeon).", "PBEsol single points without a core hole and with each, in VASP, from a semilocal warm-up, 3 runs (168 to 169 atoms): 148 to 332 s each on 16 vCPUs (AMD EPYC, Intel Xeon).", "PBEsol single point without a core hole, in VASP, from a semilocal warm-up (168 atoms): 168 s on 16 vCPUs (AMD EPYC)."]}